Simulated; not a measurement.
{"formula": "MoO3", "space_group": "Cmcm", "property": "Seebeck coefficient against doping and temperature", "of": {"carriers": "electrons"}, "method": {"name": "Boltzmann equation at a constant relaxation time, on r²SCAN's bands with spin–orbit coupling and without rVV10", "program": "The DFT code and BoltzTraP2 26.3.1", "known_error": "In our tests on 18 doped crystals with gaps under 1 eV in r²SCAN, it missed 76 measured coefficients by 24 μV/K in the median, and nine in ten by under 100."}, "notes": ["BoltzTraP2 interpolated the bands from 299 k-points that symmetry leaves distinct, and misses further points near the edges by about 1 meV.", "The undoped values hang on the gap, and the coefficient above all on the assumption that electrons and holes have the same relaxation time.", "Each mass is that of one parabolic band with as many electrons and the same conductivity or Seebeck coefficient. Those are of the electrons alone, and count the undoped crystal's own among them.", "While one sign of carrier conducts, the coefficient depends on how the relaxation time changes with energy, and not on its length. The second set of values has scattering in proportion to the density of states, which in doped crystals missed measurements by more, nearly always falling short, and sometimes had the wrong sign.", "The highest power factor is sought among the dopings of 10¹⁷ to 10²¹ per cm³ that give the coefficient the carriers' own sign, and leave the Fermi level within 0.5 eV of the gap.", "Doping only moves the Fermi level in the static crystal's bands, which is crude at 10²¹ per cm³. Phonon drag and polarons are left out, and whether the crystal can be so doped or so heated isn't calculated."], "caution": "Some of these results are doubtful; see the notes after them.", "values": {"net_doping_per_cm3": [1e+18, 1e+19, 1e+20, 1e+21], "seebeck_coefficient_microvolt_per_K": {"300 K": [-455, -262, -86, -17], "600 K": [-242, -275, -156, -36], "900 K": [-175, -189, -186, -53]}, "seebeck_coefficient_with_scattering_by_density_of_states_microvolt_per_K": {"300 K": [-441, -246, -55, -11], "600 K": [-316, -274, -111, -23], "900 K": [-229, -222, -149, -35]}, "seebeck_coefficient_by_axis_microvolt_per_K": {"a": {"300 K": [-456, -262, -87, -18], "600 K": [-251, -280, -158, -36], "900 K": [-185, -197, -190, -54]}, "b": {"300 K": [-372, -178, -40, -3], "600 K": [-150, -189, -94, -6], "900 K": [-12, -38, -103, -13]}, "c": {"300 K": [-454, -262, -85, -17], "600 K": [-230, -270, -154, -35], "900 K": [-164, -178, -183, -52]}}, "conductivity_over_relaxation_time_1e18_per_ohm_m_s": {"300 K": [0.1, 0.99, 9.3, 68], "600 K": [0.79, 1.3, 8.9, 68], "900 K": [3.4, 3.7, 9.2, 66]}, "conductivity_over_relaxation_time_by_axis_1e18_per_ohm_m_s": {"a": {"300 K": [0.16, 1.6, 15, 120], "600 K": [1.3, 2.1, 15, 120], "900 K": [5.5, 6.1, 15, 110]}, "b": {"300 K": [9.3e-05, 0.00078, 0.0027, 0.0058], "600 K": [0.00037, 0.00057, 0.0025, 0.0058], "900 K": [0.0011, 0.0012, 0.0022, 0.0058]}, "c": {"300 K": [0.14, 1.3, 13, 88], "600 K": [1.1, 1.8, 12, 87], "900 K": [4.6, 5.0, 12, 85]}}, "undoped_seebeck_coefficient_microvolt_per_K": {"300 K": -424, "600 K": -231, "900 K": -173}, "undoped_seebeck_coefficient_with_scattering_by_density_of_states_microvolt_per_K": {"300 K": -607, "600 K": -320, "900 K": -230}, "undoped_seebeck_coefficient_by_axis_microvolt_per_K": {"a": {"300 K": -438, "600 K": -242, "900 K": -183}, "b": {"300 K": -412, "600 K": -140, "900 K": -9}, "c": {"300 K": -406, "600 K": -219, "900 K": -161}}, "undoped_conductivity_over_relaxation_time_1e18_per_ohm_m_s": {"300 K": 0.013, "600 K": 0.75, "900 K": 3.4}, "undoped_conductivity_over_relaxation_time_by_axis_1e18_per_ohm_m_s": {"a": {"300 K": 0.022, "600 K": 1.2, "900 K": 5.5}, "b": {"300 K": 1.2e-05, "600 K": 0.00036, "900 K": 0.0011}, "c": {"300 K": 0.019, "600 K": 1.0, "900 K": 4.6}}, "undoped_carriers_of_each_sign_per_cm3": {"300 K": 1.1e+17, "600 K": 6.9e+18, "900 K": 3.3e+19}, "fermi_level_above_the_conduction_band_bottom_eV": {"300 K": [-0.08, -0.02, 0.09, 0.44], "600 K": [-0.1, -0.07, 0.07, 0.44], "900 K": [-0.07, -0.06, 0.04, 0.43]}, "conductivity_mass_in_electron_masses": {"300 K": [0.28, 0.29, 0.3, 0.41], "600 K": [0.3, 0.3, 0.32, 0.42], "900 K": [0.33, 0.33, 0.33, 0.43]}, "seebeck_mass_in_electron_masses": {"300 K": [0.77, 0.75, 0.65, 0.58], "600 K": [0.7, 0.7, 0.7, 0.59], "900 K": [0.7, 0.7, 0.7, 0.6]}, "highest_power_factor_over_relaxation_time_1e10_W_per_m_K2_s": {"300 K": 8.4, "600 K": 22, "900 K": 37}, "doping_at_that_power_factor_per_cm3": {"300 K": 3e+19, "600 K": 2e+20, "900 K": 2e+20}, "seebeck_coefficient_at_that_power_factor_microvolt_per_K": {"300 K": -166, "600 K": -128, "900 K": -139}, "gap_of_these_bands_eV": 0.34}, "structure": {"cell": {"a": 3.744, "b": 14.083, "c": 3.725}, "sites": [["Mo", "4c", 0, 0.1058, 0.25], ["O", "4c", 0, 0.2239, 0.25], ["O", "4c", 0, 0.5847, 0.25], ["O", "4c", 0, 0.931, 0.25]], "relaxed_in": "r²SCAN+rVV10", "starting_structure": "a calculated one from the Materials Project"}, "ground_state": {"method": "r²SCAN+rVV10", "program": "dft", "energy_above_hull_meV_per_atom": 47, "magnetic_order": "none"}, "notes_on_the_results": {"notes": ["The undoped crystal's own electrons and holes change the coefficient by 10 μV/K or more up to 10¹⁹ per cm³ at 600 K and up to 10²⁰ at 900 K, and the second set's often at heavier doping and lower temperature too. Those values hang on the gap, and on giving electrons and holes the same relaxation time. r²SCAN usually makes a gap too narrow. HSE06 gives these bands a gap of 1.10 eV.", "The bands have a gap of 0.34 eV, against a gap of 0.34 eV without spin–orbit coupling.", "Within 0.3 eV of their bottom, the conduction bands have minima at the zone-boundary point k = (0, 1, 0) (one valley) and at Γ (one valley, 0.14 eV higher). Here k is in the reciprocal axes of the conventional cell. Valleys with a barrier of under 15 meV between them count as one.", "The values without an axis are for grains of all orientations side by side. It can conduct under 5% as well along b as it does at best, so the coefficient there is of little use, and a few carriers of the other sign can set it.", "The remaining notes are on the crystal's structure and ground state.", "The crystal lies 47 meV per atom above another structure of this formula, in space group P2_1/c.", "In r²SCAN+rVV10, a gap as narrow as this crystal's is often half the real one, or less."]}, "run_times": {"this_property": ["r²SCAN single point, 2 runs (8 atoms): 6 s (100 k-points) and 7 s (384 k-points) on 4 vCPUs (AMD EPYC).", "r²SCAN single point with band energies, 3 runs (8 atoms, 280 k-points): from 6 s (bands at 11 k-points) to 14 s (bands at 215 k-points) on 4 vCPUs (AMD EPYC), summing to 28 s.", "r²SCAN+SOC single point with band energies, 4 runs (8 atoms, 196 k-points): from 8 s (bands at 54 k-points) to 11 s (bands at 79 k-points) on 16 vCPUs (AMD EPYC), summing to 38 s.", "BoltzTraP2, band interpolation and Boltzmann transport (8 atoms, 6 bands, 299 irreducible k-points): 14 s on 4 vCPUs (AMD EPYC).", "BoltzTraP2, band interpolation and search for valleys (8 atoms, 6 bands, 299 irreducible k-points): 12 s on 4 vCPUs (AMD EPYC).", "Together these used 15 vCPU-minutes."]}}